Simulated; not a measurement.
{"formula": "Rb4HCl3", "space_group": "Cmmm", "property": "band gap", "method": {"name": "HSE06, without phonons or spin–orbit coupling, but for the values that name the coupling", "program": "dft"}, "notes": ["Coordinates of k are in the reciprocal axes of the conventional cell."], "values": {"band_gap_eV": 4.78, "gap_type": "indirect", "valence_top_at": "zone-boundary point k = (0.5, 0.5, 0.5)", "conduction_bottom_at": "zone-boundary point k = (0.5, 0.5, 0)", "least_direct_gap_eV": 4.99, "least_direct_gap_at": "zone-boundary point k = (0.5, 0.5, 0)", "band_gap_with_spin_orbit_eV": 4.78}, "structure": {"cell": {"a": 9.123, "b": 12.885, "c": 4.554}, "sites": [["Rb", "4g", 0.2622, 0, 0], ["Rb", "4j", 0, 0.257, 0.5], ["H", "2c", 0.5, 0, 0.5], ["Cl", "2d", 0, 0, 0.5], ["Cl", "4e", 0.25, 0.25, 0]], "relaxed_in": "r²SCAN+rVV10", "starting_structure": "a calculated one from the Alexandria database"}, "ground_state": {"method": "r²SCAN+rVV10", "program": "dft", "energy_above_hull_meV_per_atom": 15, "band_gap_eV": 4.11, "magnetic_order": "none"}, "notes_on_the_results": {"notes": ["Spin–orbit coupling doesn't change the gap in r²SCAN on this structure, and so is taken not to change HSE06's."], "on_the_method": {"known_error": "In our tests on ten ionic halides to which it gave 4 to 6 eV, HSE06 was 1.1 to 2.6 eV narrower than the measured band gap."}}, "run_times": {"this_property": ["HSE06 single point with band energies (8 atoms, 16 k-points, bands at 3 k-points): 12 s on 16 vCPUs (Intel Xeon).", "r²SCAN single point, 2 runs (8 atoms): 8 s (32 k-points) and 12 s (128 k-points) on 4 vCPUs (Intel Xeon).", "r²SCAN single point with band energies, 3 runs (8 atoms, 32 k-points): from 8 s (bands at 63 k-points) to 10 s (bands at 27 k-points) on 4 vCPUs (Intel Xeon), summing to 27 s.", "r²SCAN+SOC single point with band energies (8 atoms, 32 k-points, with a search for the band edges over many further k-points): 6 s on 16 vCPUs (Intel Xeon).", "Together these used 7.9 vCPU-minutes.", "Of these, the runs added for a study of the band edges with spin–orbit coupling (methods run: r²SCAN, r²SCAN+SOC) used 4.7 vCPU-minutes.", "A calculation may also rest on runs that weren't added for it."]}}